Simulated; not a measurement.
{"formula": "SrMn2CrF8", "space_group": "Cmmm", "property": "electronic permittivity and Born charges", "method": {"name": "HSE06 perturbation theory, with the ions held, on the structure from r²SCAN+U (U = 1.7 eV on Mn and 1 eV on Cr), in its magnetic order", "program": "dft", "known_error": "In our tests of HSE06 on 15 magnetic insulators, beside four in which it gave no value or didn't finish, the electronic permittivity was typically 6% from the measured one, and no crystal's mean error was much over 10%, except in two compounds of Eu, whose values were 20 and 51% too high."}, "notes": ["The indices and the reflectance, at normal incidence, hold well below the gap and above the vibrations, and the polarisability is by Clausius and Mossotti's relation. A single permittivity is a mean over directions, and the single index and the reflectance follow from the mean electronic permittivity. The principal indices are listed lowest first, and the birefringence is their spread.", "Tensors have x along a and y in the plane of a and b, and a Born tensor is that of the atom at its site's listed position, with a row for each direction of the field. An element's sites are numbered in the structure's order.", "The structure's stability wasn't tested in HSE06.", "The remaining notes are on the crystal's structure and ground state.", "In our tests on five chlorides and bromides, the gap in r²SCAN with a U was up to 1.5 eV too narrow. We have tested no fluoride, whose gap may be several eV too narrow.", "r²SCAN+U can choose the wrong magnetic order, or give one to a crystal that really has none."], "values": {"electronic_permittivity": 2.19, "refractive_index": 1.48, "principal_refractive_indices": [1.465, 1.468, 1.505], "birefringence": 0.039, "reflectance_below_the_gap": 0.037, "electronic_polarisability_Å3_per_formula_unit": 11.9, "electronic_permittivity_tensor": [[2.15, 0, 0], [0, 2.15, 0], [0, 0, 2.26]], "born_charges_e": [{"site": "Sr", "mean": 2.45, "tensor": [[2.16, 0, 0], [0, 2.42, 0], [0, 0, 2.78]]}, {"site": "Mn", "mean": 2.32, "tensor": [[2.38, 0, 0], [0, 1.98, 0], [0, 0, 2.58]]}, {"site": "Cr", "mean": 2.18, "tensor": [[2.21, 0, 0], [0, 2.07, 0], [0, 0, 2.25]]}, {"site": "F1", "mean": -1.2, "tensor": [[-0.77, 0, 0], [0, -1.44, 0], [0, 0, -1.37]]}, {"site": "F2", "mean": -1.16, "tensor": [[-0.72, 0, 0], [0, -1.5, 0], [0, 0, -1.26]]}, {"site": "F3", "mean": -1.14, "tensor": [[-1.54, 0, 0.15], [0, -0.64, 0], [0.15, 0, -1.23]]}]}, "structure": {"cell": {"a": 7.025, "b": 7.389, "c": 6.79}, "sites": [["Sr", "2a", 0, 0, 0], ["Mn", "4l", 0, 0.5, 0.2631], ["Cr", "2d", 0, 0, 0.5], ["F", "4i", 0, 0.327, 0], ["F", "4j", 0, 0.3159, 0.5], ["F", "8o", 0.1983, 0, 0.2843]], "relaxed_in": "r²SCAN+U (U = 1.7 eV on Mn and 1 eV on Cr)", "starting_structure": "a calculated one from the Alexandria database"}, "ground_state": {"method": "r²SCAN+U", "program": "dft", "energy_above_hull_meV_per_atom": 78, "magnetic_order": "antiferromagnetic"}, "run_times": {"this_property": ["HSE06 single point (24 atoms, 16 k-points, spin-polarised): 4.0 min on 16 vCPUs (Intel Xeon).", "HSE06 DFPT permittivity and Born charges with their ground state (24 atoms, 16 k-points, further k-points of its own for the field's response, spin-polarised): 2.6 min on 32 vCPUs (AMD EPYC).", "Together these used 2.4 vCPU-hours."]}}